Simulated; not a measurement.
{"material": "amorphous SiO₂/largely crystalline HfO₂ with an oxide layer of 75% Sn and 25% Al", "family": "dipole layers between amorphous silica and largely crystalline hafnia", "design": {"dopant": "Sn", "codopant": "Al", "share": 25}, "added_cations_1e14_per_cm2": {"Al": 1.81, "Sn": 5.44}, "method": "Learned potentials made this structure. NEP89 quenched the two films, and PET-MAD relaxed them, and then, with every mass set to 25 u, melted the middle of the stack at 5000 K, held it at 3200 K for 4.5 ps, cooled it to 1400 K in 9 ps and then to 100 K, and relaxed it. r²SCAN at 500 eV (PAW, Γ point, dipole correction) then relaxed it for up to 12 steps, towards 0.12 eV/Å. Atoms tagged 0 stayed where the potentials put them, and those tagged 2 moved as one body. The undoped stacks' and crystalline oxides' values were calculated beforehand in the DFT code, with the same PAW files. A threshold shift is the vacuum step of a blank, which is the same stack with a layer of HfO₂, less this stack's.", "check_against_measurements": "This method missed its check: for six elements, differences between mean shifts were 0.32 V off, where 0.25 was allowed and predicting no change gives 0.44. That supports a large change's direction, and not its size. The other quantities are unchecked. Measured with Al alone, in other stacks: +40 mV for each 10¹⁴/cm² (Suarez-Segovia et al., IEEE Electron Device Letters), and +0.12 V for 0.56 nm of its oxide (Zheng et al., IEEE Transactions on Electron Devices, 2022). No measured shift was compared for Sn.", "limits": "There is no silicon channel, gate metal or fixed charge, and the layer was put at the interface by hand. The potentials have no explicit long-range electrostatics. PET-MAD's energies favour large dipoles more than r²SCAN's do, so it probably exaggerates differences between layers. The slab's free faces can set its gap. The melt's height is fixed by an assumed volume for each oxide, which the added thickness mostly repeats.", "note": "This is one small glass. Its step scatters from glass to glass by 0.6 to 1.2 V, depending on the layer, so only the mean of many is a prediction. A state's shares are as the DFT code divides it among the atoms, and another division would give other shares.", "zero_of_the_shifts": "The blank only adds HfO₂ to HfO₂, which should shift nothing, yet its vacuum step lies 0.26 ± 0.05 V from that of the stack with no layer, for an unknown cause. So the zero of these shifts is unsure by about that much, and those from the blank were mostly more negative than the measured ones.", "threshold_shift_of_all_cells_V": {"mean": 0.015, "standard_error": 0.067, "cells": 117, "mean_from_the_stack_with_no_layer": 0.282}, "r2SCAN": {"vacuum_step_hafnia_less_silica_eV": -0.872, "slab_gap_eV": 2.808, "highest_filled_state_shares": {"O": 0.96, "Si": 0.0, "Hf": 0.04, "Al": 0.0, "Sn": 0.0}, "lowest_empty_state_shares": {"O": 0.57, "Si": 0.03, "Hf": 0.07, "Al": 0.01, "Sn": 0.33}, "threshold_shift_V": -0.394, "largest_force_left_eV_per_angstrom": 0.117, "dopants": {"Al": {"effective_coordination_number": 3.48, "oxygen_bond_angstrom": 1.761, "share_of_its_oxygens_on_Si": 0.29, "share_of_its_oxygens_on_Hf": 0.71}, "Sn": {"effective_coordination_number": 5.26, "oxygen_bond_angstrom": 2.045, "share_of_its_oxygens_on_Si": 0.29, "share_of_its_oxygens_on_Hf": 0.75}}, "Si_O_Si_bridges": 40, "oxygens_on_one_Si": 16, "O_O_bonds": 0}, "structure_from_the_learned_potentials": {"cell_angstrom": [10.5, 10.5, 29.0], "elements": "O O Si O O O O O O Si Si O Si Si Si O O O Si O O O Si O O O Si Si O O Si O O O Si O Si O O Si O O O O O Si O Si O Si Si O O Si Si Si O O O O O Si O O O O Si Si O O O O Hf O O Hf Hf O O Hf O O O Hf O O O O O O O O O Hf O O O Hf Hf O O Hf O Hf O O Hf O Hf O Hf O O O Hf O Hf Hf O O O O O Hf Hf O Hf Hf Hf Hf O O O O O O Hf O O O O Hf O O Al Sn O O O Sn Al O O Sn Sn O O Sn O O O O O O O O Sn", "tags": "01111011100000101111101111100001011011100010001001100011011011101101010121122121111122211211222211222111122221212111122222112112111111221122222211111111111111111111111", "positions_angstrom": [[4.499, 5.243, 8.018], [2.074, 2.756, 9.67], [6.521, 3.674, 11.284], [6.148, 4.877, 12.325], [3.937, 4.884, 17.9], [5.368, 9.921, 7.848], [1.883, 6.73, 13.595], [2.726, 9.394, 9.426], [9.823, 5.71, 10.687], [0.792, 3.009, 8.668], [7.914, 2.068, 6.394], [8.447, 5.785, 8.527], [2.76, 0.124, 5.654], [0.438, 2.083, 5.883], [9.424, 6.759, 9.509], [2.792, 8.955, 5.24], [6.723, 7.617, 12.15], [0.266, 7.712, 9.178], [4.355, 10.023, 13.691], [8.34, 7.808, 10.106], [1.701, 7.975, 11.341], [0.823, 3.657, 5.499], [6.013, 10.302, 11.022], [5.965, 0.938, 9.877], [4.464, 4.609, 14.341], [7.102, 3.924, 14.56], [2.507, 3.722, 10.923], [3.788, 9.513, 8.041], [1.086, 4.467, 7.949], [6.609, 2.054, 5.389], [2.963, 7.455, 6.071], [5.491, 6.384, 10.075], [4.731, 3.863, 5.764], [7.907, 3.943, 10.55], [4.666, 5.083, 9.595], [4.02, 1.155, 5.235], [2.639, 7.786, 12.623], [6.899, 7.265, 18.635], [7.622, 10.0, 11.338], [8.201, 5.135, 7.07], [9.337, 1.757, 5.641], [6.716, 5.608, 6.501], [5.265, 9.228, 14.79], [8.079, 3.522, 7.098], [2.84, 0.066, 7.273], [6.01, 0.874, 8.263], [5.444, 3.731, 10.072], [5.057, 2.26, 5.921], [9.622, 5.495, 6.3], [9.483, 4.11, 10.907], [5.974, 4.983, 13.922], [3.342, 8.028, 7.548], [1.396, 0.926, 5.193], [5.08, 5.308, 6.488], [5.384, 7.493, 11.212], [1.077, 1.985, 18.145], [7.493, 1.018, 7.584], [3.435, 3.053, 12.061], [6.675, 2.316, 12.203], [1.676, 6.366, 6.088], [3.223, 5.042, 10.292], [8.026, 8.36, 11.58], [10.053, 3.127, 9.711], [4.261, 6.503, 5.69], [5.398, 8.922, 10.408], [0.208, 7.224, 18.948], [0.707, 5.04, 6.437], [1.277, 8.828, 10.021], [0.707, 1.94, 7.465], [1.142, 4.282, 11.611], [5.08, 1.998, 7.534], [5.152, 0.004, 12.362], [9.091, 4.672, 22.268], [3.619, 7.716, 19.025], [6.684, 9.273, 16.994], [3.84, 2.086, 23.373], [7.34, 2.087, 23.375], [1.081, 1.751, 16.557], [5.589, 6.035, 23.748], [10.425, 7.304, 16.908], [2.165, 9.87, 20.113], [7.616, 0.606, 18.593], [8.994, 5.025, 20.177], [8.655, 4.627, 15.904], [0.336, 8.809, 21.992], [9.092, 3.23, 23.797], [3.839, 8.808, 21.989], [6.324, 6.401, 14.561], [5.002, 2.025, 19.535], [3.843, 6.087, 21.79], [9.089, 9.438, 20.217], [4.198, 0.939, 14.557], [7.334, 8.807, 21.99], [9.084, 9.921, 22.275], [7.337, 6.088, 21.79], [9.085, 0.787, 23.747], [0.224, 0.802, 18.788], [0.372, 9.393, 19.184], [5.587, 9.925, 22.278], [7.344, 3.558, 21.981], [2.088, 3.228, 23.791], [0.258, 5.244, 19.35], [5.697, 9.938, 20.092], [3.214, 2.745, 14.019], [5.604, 5.014, 20.093], [0.34, 6.089, 21.788], [5.592, 4.675, 22.266], [5.588, 0.79, 23.754], [0.336, 7.332, 23.378], [9.529, 5.486, 17.534], [3.838, 7.333, 23.378], [4.068, 10.005, 17.574], [9.084, 8.476, 23.802], [2.687, 1.799, 18.636], [0.269, 1.296, 14.874], [7.386, 0.636, 15.042], [7.459, 9.193, 19.119], [0.338, 2.085, 23.372], [2.087, 6.033, 23.744], [3.842, 3.557, 21.979], [2.088, 0.786, 23.745], [0.336, 0.838, 21.788], [0.584, 3.453, 18.53], [6.968, 1.87, 19.834], [7.334, 7.332, 23.379], [1.476, 8.752, 17.385], [3.114, 5.302, 15.913], [2.087, 9.92, 22.273], [6.336, 7.194, 16.355], [3.841, 5.945, 19.689], [4.199, 7.167, 16.42], [9.289, 9.064, 17.739], [5.702, 2.012, 16.906], [2.98, 9.223, 13.366], [3.845, 0.838, 21.79], [2.087, 8.476, 23.8], [3.867, 0.217, 19.548], [8.403, 7.616, 15.886], [7.335, 0.838, 21.791], [0.34, 3.558, 21.977], [5.585, 8.479, 23.807], [2.091, 4.672, 22.266], [9.088, 6.035, 23.746], [5.59, 3.232, 23.793], [9.712, 10.237, 11.888], [8.474, 9.629, 15.925], [9.431, 3.874, 12.571], [1.729, 1.521, 13.678], [9.49, 1.054, 13.009], [4.221, 2.908, 17.827], [3.222, 8.358, 17.439], [4.124, 7.268, 12.181], [0.31, 10.041, 10.566], [0.568, 5.153, 13.316], [5.501, 0.25, 16.136], [7.52, 3.381, 18.815], [10.254, 9.92, 15.197], [7.33, 5.336, 19.062], [2.138, 5.024, 20.126], [6.954, 5.339, 16.956], [9.802, 5.708, 14.759], [3.306, 3.245, 16.112], [1.537, 6.156, 16.641], [1.834, 4.22, 14.505], [9.315, 2.789, 15.202], [9.299, 8.625, 12.502], [8.023, 2.279, 13.664]]}, "structure_after_r2SCAN": {"cell_angstrom": [10.5, 10.5, 29.0], "elements": "O O Si O O O O O O Si Si O Si Si Si O O O Si O O O Si O O O Si Si O O Si O O O Si O Si O O Si O O O O O Si O Si O Si Si O O Si Si Si O O O O O Si O O O O Si Si O O O O Hf O O Hf Hf O O Hf O O O Hf O O O O O O O O O Hf O O O Hf Hf O O Hf O Hf O O Hf O Hf O Hf O O O Hf O Hf Hf O O O O O Hf Hf O Hf Hf Hf Hf O O O O O O Hf O O O O Hf O O Al Sn O O O Sn Al O O Sn Sn O O Sn O O O O O O O O Sn", "tags": "01111011100000101111101111100001011011100010001001100011011011101101010121122121111122211211222211222111122221212111122222112112111111221122222211111111111111111111111", "positions_angstrom": [[4.499, 5.243, 8.018], [2.082, 2.751, 9.656], [6.542, 3.565, 11.223], [6.232, 4.773, 12.258], [4.366, 4.83, 17.602], [5.368, 9.921, 7.848], [1.919, 6.627, 13.633], [2.774, 9.357, 9.433], [9.797, 5.682, 10.689], [0.792, 3.009, 8.668], [7.914, 2.068, 6.394], [8.447, 5.785, 8.527], [2.76, 0.124, 5.654], [0.438, 2.083, 5.883], [9.456, 6.733, 9.494], [2.792, 8.955, 5.24], [6.775, 7.553, 12.082], [0.341, 7.616, 9.16], [4.394, 9.904, 13.625], [8.41, 7.839, 10.044], [1.747, 7.888, 11.345], [0.823, 3.657, 5.499], [5.998, 10.241, 10.976], [5.949, 0.912, 9.869], [4.618, 4.477, 14.284], [7.274, 3.848, 14.507], [2.536, 3.707, 10.908], [3.788, 9.513, 8.041], [1.086, 4.467, 7.949], [6.609, 2.054, 5.389], [2.963, 7.455, 6.071], [5.552, 6.305, 10.064], [4.731, 3.863, 5.764], [7.933, 3.834, 10.501], [4.694, 5.031, 9.583], [4.02, 1.155, 5.235], [2.678, 7.673, 12.628], [7.196, 7.259, 18.454], [7.598, 9.964, 11.3], [8.201, 5.135, 7.07], [9.337, 1.757, 5.641], [6.716, 5.608, 6.501], [5.428, 9.116, 14.615], [8.079, 3.522, 7.098], [2.84, 0.066, 7.273], [6.01, 0.874, 8.263], [5.466, 3.661, 10.012], [5.057, 2.26, 5.921], [9.622, 5.495, 6.3], [9.484, 4.081, 10.887], [6.116, 4.878, 13.855], [3.342, 8.028, 7.548], [1.396, 0.926, 5.193], [5.08, 5.308, 6.488], [5.419, 7.423, 11.183], [1.459, 1.891, 17.831], [7.493, 1.018, 7.584], [3.528, 3.053, 11.994], [6.714, 2.225, 12.167], [1.676, 6.366, 6.088], [3.249, 5.025, 10.273], [8.041, 8.35, 11.52], [10.072, 3.105, 9.711], [4.261, 6.503, 5.69], [5.407, 8.847, 10.369], [0.415, 7.178, 18.723], [0.707, 5.04, 6.437], [1.344, 8.732, 10.004], [0.707, 1.94, 7.465], [1.181, 4.271, 11.618], [5.08, 1.998, 7.534], [5.082, -0.042, 12.271], [9.529, 4.514, 21.906], [3.926, 7.59, 18.728], [6.956, 9.267, 16.791], [4.278, 1.928, 23.012], [7.778, 1.929, 23.014], [1.466, 1.513, 16.263], [6.026, 5.877, 23.387], [10.57, 7.158, 16.637], [2.573, 9.744, 19.757], [8.009, 0.636, 18.37], [9.454, 4.709, 19.844], [8.699, 4.241, 16.091], [0.774, 8.651, 21.63], [9.53, 3.072, 23.436], [4.277, 8.65, 21.627], [6.422, 6.349, 14.354], [5.531, 1.971, 19.201], [4.281, 5.929, 21.428], [9.484, 9.376, 19.874], [4.266, 0.806, 14.51], [7.772, 8.649, 21.629], [9.522, 9.763, 21.913], [7.775, 5.93, 21.428], [9.523, 0.629, 23.386], [0.612, 0.723, 18.515], [0.749, 9.29, 18.854], [6.025, 9.767, 21.916], [7.782, 3.4, 21.62], [2.526, 3.07, 23.43], [0.732, 5.19, 18.965], [6.024, 9.77, 19.756], [3.343, 2.634, 13.927], [6.099, 4.797, 19.725], [0.778, 5.931, 21.427], [6.03, 4.517, 21.905], [6.026, 0.632, 23.392], [0.774, 7.174, 23.016], [9.537, 5.558, 17.469], [4.276, 7.175, 23.016], [4.328, 9.921, 17.313], [9.521, 8.318, 23.441], [3.06, 1.774, 18.427], [0.468, 1.188, 14.652], [7.543, 0.514, 14.759], [7.805, 9.178, 18.849], [0.776, 1.927, 23.01], [2.525, 5.875, 23.383], [4.28, 3.399, 21.618], [2.526, 0.628, 23.383], [0.773, 0.68, 21.427], [0.884, 3.367, 18.088], [7.514, 2.074, 19.422], [7.772, 7.174, 23.017], [1.726, 8.572, 17.048], [3.229, 5.204, 15.802], [2.525, 9.762, 21.911], [6.515, 7.169, 16.091], [4.297, 5.851, 19.361], [4.305, 7.067, 16.131], [9.584, 8.977, 17.401], [6.0, 1.984, 16.538], [3.011, 9.094, 13.397], [4.283, 0.68, 21.429], [2.525, 8.318, 23.439], [4.254, 0.17, 19.278], [8.544, 7.572, 15.555], [7.773, 0.68, 21.43], [0.778, 3.4, 21.616], [6.023, 8.321, 23.445], [2.529, 4.514, 21.905], [9.526, 5.877, 23.385], [6.028, 3.074, 23.431], [9.818, 10.166, 11.82], [8.699, 9.541, 15.615], [9.449, 3.833, 12.549], [1.879, 1.448, 13.406], [9.617, 1.051, 12.818], [4.598, 2.86, 17.58], [3.47, 8.28, 17.178], [4.165, 7.179, 12.163], [0.378, 9.951, 10.499], [0.59, 5.018, 13.374], [5.735, 0.169, 15.914], [8.044, 3.415, 18.059], [10.47, 9.803, 14.856], [7.83, 5.399, 18.82], [2.59, 4.9, 19.756], [7.075, 5.363, 16.735], [9.989, 5.447, 14.985], [3.446, 3.163, 16.019], [1.656, 5.82, 16.858], [1.954, 4.08, 14.433], [9.456, 2.564, 15.115], [9.307, 8.608, 12.458], [8.149, 2.213, 13.545]]}, "run_times": ["melt and quench of 2 cells with the learned potential PET-MAD, 64 runs (167 atoms): 3,048 to 6,376 s each on 4 vCPUs (AMD EPYC, Intel Xeon).", "r²SCAN relaxation, 128 runs (167 atoms): 121 to 1,069 s each on 16 vCPUs (AMD EPYC, Intel Xeon).", "HSE06 single point, 2 runs (167 atoms): 649 to 962 s each on 16 vCPUs (Intel Xeon)."]}